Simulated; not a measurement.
{"formula": "Ca4Mn4O11", "space_group": "P2_1", "property": "band gap", "method": {"name": "HSE06, without phonons or spin–orbit coupling", "program": "dft", "known_error": "In our tests on 44 magnetic insulators of 3d metals, HSE06 missed the measured gap, mostly an edge of absorption, by 0.7 eV on average, and was usually too wide."}, "notes": ["Coordinates of k are in the reciprocal axes of the conventional cell.", "The remaining notes are on the crystal's structure and ground state.", "r²SCAN+U can choose the wrong magnetic order, or give one to a crystal that really has none."], "caution": "The crystal's structure or ground state is in some doubt; see the notes after the results.", "structure": {"cell": {"a": 7.435, "b": 5.37, "c": 10.609, "beta": 90.21}, "sites": [["Ca", "2a", 0.0009, 0, 0.382], ["Ca", "2a", 0.0131, 0.4794, 0.115], ["Ca", "2a", 0.4886, 0.391, 0.1223], ["Ca", "2a", 0.4903, 0.9349, 0.3827], ["Mn", "2a", 0.2464, 0.9421, 0.1272], ["Mn", "2a", 0.2467, 0.4564, 0.3695], ["Mn", "2a", 0.2493, 0.4577, 0.8751], ["Mn", "2a", 0.2494, 0.9471, 0.6211], ["O", "2a", 0.0039, 0.938, 0.6654], ["O", "2a", 0.0048, 0.4226, 0.8338], ["O", "2a", 0.2112, 0.7449, 0.9867], ["O", "2a", 0.2144, 0.7333, 0.4702], ["O", "2a", 0.2179, 0.2235, 0.0136], ["O", "2a", 0.2187, 0.2476, 0.5235], ["O", "2a", 0.2832, 0.1606, 0.2687], ["O", "2a", 0.2832, 0.6497, 0.2244], ["O", "2a", 0.293, 0.6714, 0.7342], ["O", "2a", 0.4996, 0.9857, 0.6017], ["O", "2a", 0.5004, 0.4376, 0.9029]], "relaxed_in": "r²SCAN+U (U = 1.7 eV on Mn)", "starting_structure": "a calculated one from the Materials Project"}, "values": {"band_gap_eV": 2.47, "gap_type": "indirect", "valence_top_at": "zone-boundary point k = (0, 0, 0.5)", "conduction_bottom_at": "Γ", "least_direct_gap_eV": 2.52, "least_direct_gap_at": "Γ", "sizes_of_the_largest_moments_within_atomic_spheres_μB": {"Mn": 3.13}}, "ground_state": {"method": "r²SCAN+U", "program": "dft", "energy_above_hull_meV_per_atom": 52, "band_gap_eV": 1.37, "magnetic_order": "antiferromagnetic"}, "notes_on_the_results": {"notes": ["At their nearest, the two edges' k-points lie 0.30 Å⁻¹ apart.", "The remaining notes are on the crystal's structure and ground state.", "In rougher runs, whose k-points may differ, another magnetic order lies only 1.0 meV per Mn below the one that is given, and has a gap in r²SCAN+U that is about 0.7 eV narrower."]}, "run_times": {"this_property": ["HSE06 single point with band energies (38 atoms, 18 k-points, bands at 10 k-points, spin-polarised): 2.4 min on 16 vCPUs (AMD EPYC)."]}}